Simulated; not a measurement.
{"formula": "Sr2ScNpO6", "space_group": "P2_1/c", "property": "Mössbauer parameters", "of": {"nucleus": "237Np"}, "method": {"name": "r²SCAN", "program": "dft", "known_error": "In our tests its isomer shifts missed 6 measured ones by 6 mm/s on average, of a range of 92."}, "notes": ["The parameters are for atoms at rest. They are calculated with harder PAW data than usual. Velocities are for the γ ray of 59.54 keV. They are calculated without the U, on the structure and in the magnetic order that r²SCAN+U gave. The coupling is eQVzz, for the ground level's tabulated quadrupole moment Q of +3886 mb (Stone, IAEA, INDC(NDS)-0833, 2021).", "The isomer shift is against NpAl₂, from the density at the nucleus by a straight line that is fitted to the measured shifts of 6 sites. So few sites, of which only one is in a metal, make the known error itself unsure. The one of Np(VI) was missed by 16 mm/s when it was left out of the fit. We haven't compared this nucleus's calculated couplings with measured ones.", "Spin–orbit coupling is left out, which can move the gradients at and beside Np. In our tests it moved some heavy elements' by next to nothing, and Bi's in Bi₂Se₃ by over half.", "The gradients are those of the magnetic state, whose order, uneven filling of the orbitals or slight distortion can give a site a gradient or an asymmetry that the structure's symmetry forbids.", "The remaining notes are on the crystal's structure and ground state.", "The ground state's moments on neptunium are the spins alone, without the orbital moments that spin–orbit coupling brings. The real moments on neptunium, and their order, may be quite different, or they may vanish.", "With spin–orbit coupling a gap in r²SCAN+U is usually too narrow, so it needn't be nearer the real one than the gap without.", "r²SCAN+U can choose the wrong magnetic order, or give one to a crystal that really has none."], "caution": "The crystal's structure or ground state is in some doubt; see the notes after the results.", "structure": {"cell": {"a": 5.855, "b": 5.887, "c": 10.144, "beta": 125.41}, "sites": [["Sr", "4e", 0.2421, 0.0356, 0.7493], ["Sc", "2a", 0, 0, 0], ["Np", "2d", 0.5, 0, 0.5], ["O", "4e", 0.1666, 0.2109, 0.4585], ["O", "4e", 0.2427, 0.7103, 0.4564], ["O", "4e", 0.3315, 0.0231, 0.2486]], "relaxed_in": "r²SCAN+U (U = 1 eV on Np)", "starting_structure": "a calculated one from the Alexandria database"}, "values": {"sites": {"Np": {"isomer_shift_mm_per_s": -40, "quadrupole_coupling_mm_per_s": null}}}, "ground_state": {"method": "r²SCAN+U", "program": "dft", "energy_above_hull_meV_per_atom": 0, "magnetic_order": "antiferromagnetic"}, "notes_on_the_results": {"notes": ["At Np the calculation gives a quadrupole coupling eQVzz of −16.53 mm/s, from Vzz = −8.45 at 43° to its shortest bond (to O) and η = 0.66, with Vzz in 10²¹ V/m².", "No quadrupole coupling is given as a value, since the f shell may be partly filled, and this calculation can't be relied on for which of its orbitals are filled.", "No hyperfine field is given, since at Np it usually comes mostly from the 5f electrons' orbital moment, which needs spin–orbit coupling.", "The remaining notes are on the crystal's structure and ground state.", "The electrons with a U may settle in several states, and this is the lowest that a search found in this cell.", "The ground state's band edges weren't searched for again with spin–orbit coupling, so its gap with that may be too wide."]}, "run_times": {"this_property": ["r²SCAN single point, 2 runs (40 atoms, spin-polarised): 49 s (16 k-points) and 2.7 min (80 k-points) on 16 vCPUs (Intel Xeon).", "r²SCAN single point with electric field gradients (40 atoms, 80 k-points, spin-polarised, 800 eV cutoff): 5.8 min on 16 vCPUs (Intel Xeon).", "Together these used 2.5 vCPU-hours."]}}